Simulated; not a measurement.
{"formula": "Na2LiF3", "space_group": "Immm", "property": "refractive index and optical absorption", "method": {"name": "r²SCAN by independent particles, moved to HSE06's gap, without excitons, local fields, phonons or spin–orbit coupling", "program": "dft", "known_error": "In our tests on 54 crystals with direct gaps over 1.2 eV, it missed the refractive index measured below the gap by 3% on average, while Abbe numbers were about a quarter too high, and absorption near the edge was often only half the measured."}, "notes": ["The onsets rest on HSE06's gap, which is too narrow in such halides, and leave out excitons, which lower a real edge and so take back part of that error. In our tests on five, that gap lay from 1.5 eV under the measured edge of absorption to 0.3 above it.", "The remaining notes are on the crystal's structure and ground state.", "The gap of a halide in r²SCAN is typically 25 to 35% too narrow, by our tests."], "values": {"refractive_index_at_long_wavelengths": 1.34, "electronic_permittivity": 1.8, "refractive_index_at_589_nm": 1.35, "birefringence_at_long_wavelengths": 0.002, "birefringence_at_589_nm": 0.002, "abbe_number": 110, "onset_of_direct_absorption_at_1_per_μm_eV": 9.16, "onset_above_band_gap_eV": 0.03, "onset_of_direct_absorption_at_10_per_μm_eV": 9.54, "direct_absorption_at_589_nm_per_μm": 0, "efficiency_of_an_ideal_solar_cell_0.5_μm_thick_by_direct_absorption_percent": 0.0}, "structure": {"cell": {"a": 3.09, "b": 4.481, "c": 9.379}, "sites": [["Na", "4i", 0, 0, 0.3324], ["Li", "2a", 0, 0, 0], ["F", "2d", 0.5, 0, 0.5], ["F", "4j", 0.5, 0, 0.1506]], "relaxed_in": "r²SCAN", "starting_structure": "a calculated one from the Alexandria database"}, "ground_state": {"method": "r²SCAN", "program": "dft", "energy_above_hull_meV_per_atom": 44, "magnetic_order": "none"}, "notes_on_the_results": {"notes": ["Every transition is moved up by 1.37 eV, which makes the least direct gap 9.13 eV, as in HSE06. That is also its band gap.", "The transition across r²SCAN's least direct gap, at Γ, is allowed: its Kane energy 2|p|²/m is 1.75 eV, as a mean over polarisations (5.3 along a, 0.00 along b and 0.00 along c). Another strong transition lies only 0.07 eV higher, and isn't counted.", "Some polarisation reaches 1 per μm at 9.13 eV, and at 9.22 eV all of them do, a spread of 0.09 eV. By axis, it is first reached at 9.13 eV along a, 9.17 eV along b and 9.22 eV along c.", "Up to 16 eV, the mean ε₂, smoothed by 0.1 eV, has a peak of 1.5 at 13.4 eV."]}, "run_times": {"this_property": ["HSE06 single point with band energies (6 atoms, 72 k-points, bands at 1 k-point): 3 s on 16 vCPUs (AMD EPYC).", "r²SCAN single point with independent-particle optics (6 atoms, 243 k-points, 40 bands, k·p interpolation between the k-points): 22 s on 4 vCPUs (Intel Xeon).", "r²SCAN single point with independent-particle optics (6 atoms, 243 k-points, 1 k-point for the optics, 14 empty bands): 8 s on 4 vCPUs (Intel Xeon).", "Together these used 2.8 vCPU-minutes."]}}